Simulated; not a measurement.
{"formula": "Sr3CaTi4O12", "space_group": "C2", "property": "effective masses", "method": {"name": "r²SCAN without spin–orbit coupling or phonons, as the bare bands' conductivity masses, averaged over each edge's carriers at 300 K", "program": "The DFT code and BoltzTraP2 26.3.1", "known_error": "In our tests against HSE06 with spin–orbit coupling, r²SCAN's mean masses were 8% off for the electrons of 12 semiconductors and 13% off for the holes of nine, which were mostly too light."}, "notes": ["A carrier's mass is the harmonic mean over directions.", "The distance to the next band is the least at one k-point, among the states within 0.1 eV of the edge.", "The calculated cell is nearly 4 copies of a smaller one. That folds the bands, so the next band can be the same one, brought from another wavevector.", "The remaining notes are on the crystal's structure and ground state.", "The gap in r²SCAN is typically 20 to 30% too narrow, by our tests."], "values": {"electron_mass_mₑ": 0.87, "electron_masses_by_direction_mₑ": {"along [10−1]": 0.55, "along [101]": 1.2, "along b": 1.2}, "electron_density_of_states_mass_mₑ": 1.6, "effective_density_of_conduction_states_at_300_K_per_cm3": 5e+19, "distance_to_the_next_conduction_band_eV": 0.02, "hole_mass_mₑ": 2.0, "hole_masses_by_direction_mₑ": {"at 2° from [101]": 1.6, "along b": 1.6, "at 2° from [10−1]": 4.6}, "hole_density_of_states_mass_mₑ": 6.2, "effective_density_of_valence_states_at_300_K_per_cm3": 3.9e+20, "distance_to_the_next_valence_band_eV": 0.0}, "structure": {"cell": {"a": 9.505, "b": 5.522, "c": 9.495, "beta": 109.28}, "sites": [["Sr", "2a", 0, 0, 0], ["Sr", "4c", 0.2499, 1.0025, 0.7498], ["Ca", "2b", 0, 0.4925, 0.5], ["Ti", "4c", 0.1251, 0.4971, 0.873], ["Ti", "4c", 0.1259, 0.9956, 0.3763], ["O", "2a", 0, 0.4681, 0], ["O", "2b", 0, 0.9411, 0.5], ["O", "4c", 0.0133, 0.2571, 0.7363], ["O", "4c", 0.0134, 0.7553, 0.2415], ["O", "4c", 0.2271, 0.2718, 0.5088], ["O", "4c", 0.2398, 0.761, 0.0085], ["O", "4c", 0.25, 0.5491, 0.7489]], "relaxed_in": "r²SCAN", "starting_structure": "a calculated one from the Materials Project"}, "ground_state": {"method": "r²SCAN", "program": "dft", "energy_above_hull_meV_per_atom": 10, "magnetic_order": "none"}, "run_times": {"this_property": ["r²SCAN single point with band energies, 5 runs (20 atoms, 48 k-points): from 16 s (bands at 78 k-points) to 51 s (bands at 320 k-points) on 16 vCPUs (AMD EPYC), summing to 3.3 min.", "r²SCAN single point with band energies (20 atoms, 48 k-points, bands at 1 k-point): 18 s on 4 vCPUs (AMD EPYC).", "BoltzTraP2, band interpolation and Boltzmann transport (20 atoms, 9 bands, 608 irreducible k-points): 10 s on 4 vCPUs (Intel Xeon).", "Together these used 54 vCPU-minutes."]}}